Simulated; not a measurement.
{"fragment": "AlH", "formula": "AlH", "face": "W(110)", "about": "Part of a network of reactions for the thermal atomic layer deposition of W on itself. The slab was cut from the crystal at rev-vdW-DF2's lattice (a = 3.172 Å), and is 6.7 Å thick, with its lowest 50% of atoms held. In rev-vdW-DF2's tests of this slab with Cl, CO and an adatom, a finer k-mesh than the energies' moved an energy of adsorption by up to 0.04 eV (2.1%), a wider cell (where the site was the same) by 0.010 eV (0.5%), and more held layers by 0.02 eV (0.8%), where the percentages are of those energies' mean size.", "method": "Plane-wave PAW DFT. rev-vdW-DF2 made the structures and vibrations, from starts that learned potentials proposed, and r²SCAN+rVV10, optB88-vdW and RPBE are single points on those structures. optB88-vdW is close kin to rev-vdW-DF2, so their agreement shows little, and RPBE has no dispersion, so it binds large fragments too weakly. A star marks what is adsorbed. Each fragment is alone in its cell on a clean face, where a film that grows is crowded and rough. Energies are electronic, with no zero-point energy unless they say so. The slab is W64, with its lowest 32 atoms held, in a cell of 1.14 nm² by 22.5 Å, with a dipole correction. Its k-mesh is 3×3 for structures and 3×3 for energies, which are extrapolated from a Gaussian smearing of 0.2 eV. Each energy had a search for lower electronic states. rev-vdW-DF2's also tested for a magnet, and the other methods have spin only where it found one. Free molecules and solids were relaxed in rev-vdW-DF2 too, in cells and meshes of their own, and each method has one cutoff for them and the slab. Atoms count as bonded within 1.22 times the sum of their covalent radii plus 0.1 Å, and hollows of different stacking aren't told apart. Wavenumbers are with the slab held still, so by the reduced mass the stretch of a bond to one of its atoms is too low, by up to about half where that atom is much the lighter.", "search": "The learned potential PET-MAD relaxed 32 starts, which were made by docking it at random sites. It then tried 16 changes to the lowest. Another learned potential relaxed 48 more starts. DFT relaxed 3 of the proposed structures.", "known_errors": ["Against 9 binding energies of H, O and small molecules on Ru, Rh and Ir, derived from measurements, the mean absolute error was 0.33 eV (29% of the mean size) in rev-vdW-DF2, 0.49 (43%) in r²SCAN+rVV10, 0.33 (29%) in optB88-vdW and 0.29 (25%) in RPBE. In rev-vdW-DF2, all of them were too strong. RPBE's error is mostly that of NH₃ and two alkanes, which it binds too weakly or not at all. In rev-vdW-DF2, 7 differences between them of over 0.2 eV (0.61 on average) were 25% off, and 100% had the right sign. So rev-vdW-DF2 missed our pass mark (0.2 eV and 25%, with differences under 50% off and 85% right in sign). Trends between faces are barely tested. No measured case had a halogen, a precursor or a large ligand, or was on Mo or a compound.", "In all 26 whole reactions that were checked against tabulated enthalpies (of metal halides, carbonyls and RuO₄), all four methods put the way from the gaseous precursor to the film too far uphill, by a mean 1.6 to 1.9 eV a molecule (47% to 57% of the mean size). Their spread doesn't show this error, and how it's shared among the steps is unknown.", "A random 75 early fragments were searched again, about three times as hard and from another seed. In rev-vdW-DF2 that found a state over 0.1 eV lower (3% of a mean formation energy) in 6 of them, by at most 0.8 eV. The larger ones among them had had about 50 to 65 starts on PET-MAD, where later ones have 112."], "first_starts_that_became_something_else_on_PET-MAD": {"Al* + H*": 18}, "formation_energy_eV": {"reaction": "Al(solid) + 0.5 H2(g) → AlH*", "rev-vdW-DF2": -0.99, "r²SCAN+rVV10": -1.1, "optB88-vdW": -1.01, "RPBE": -0.73, "range": "0.37 eV, 39% of their mean size (0.11 eV without RPBE)", "signs": "agree"}, "in_rev-vdW-DF2": {"bonded": "Al to 4 W; H to 1 W", "bonds_to_the_slab_Å": {"Al1–W(s)": [2.56, 2.6, 2.99, 3.0], "H2–W(s)": [1.86]}, "own_bonds_Å": {"Al1–H2": 1.77}, "bader_charge_e": 0.25, "bader_charges_e": {"Al1": 0.86, "H2": -0.61}, "work_function_eV": {"clean": 5.02, "with_it": 4.73}, "d_band_centre_of_the_bonded_atoms_when_clean_eV": 0.0, "largest_move_of_a_slab_atom_Å": 0.08, "wavenumbers_cm-1": "57 225 279 294 1096 1343", "poses_and_their_eV_above_it_on_the_structures_mesh": [["Al to 4 W; H to 1 W", 0.0], ["Al to 4 W", 0.06], ["Al to 4 W; H to 1 W", 0.11]], "structure_Å": "Al1 0.00 0.00 2.02; H2 -1.04 -1.44 1.91; W(s) -0.98 -1.38 0.05; W(s) -1.84 1.28 0.03; W(s) 1.81 -1.31 0.03; W(s) 0.92 1.31 0.02"}, "run_times": ["a search for a fragment's poses with the learned potential PET-MAD (66 atoms): 136 s on 16 vCPUs (Intel Xeon).", "relaxations with a learned potential, and not DFT (66 atoms): 4 s on one shared H100.", "rev-vdW-DF2 relaxation of a slab, 4 runs (64 to 66 atoms): 78 to 268 s each on 16 vCPUs (Intel Xeon).", "rev-vdW-DF2 single point on a slab, with a search for lower electronic states, 3 runs (64 to 66 atoms): 35 to 337 s each on 16 vCPUs (AMD EPYC).", "r²SCAN+rVV10 single point on a slab, with a search for lower electronic states, 2 runs (64 to 66 atoms): 193 to 196 s each on 16 vCPUs (Intel Xeon).", "optB88-vdW single point on a slab, with a search for lower electronic states, 2 runs (64 to 66 atoms): 37 to 75 s each on 16 vCPUs (AMD EPYC).", "RPBE single point on a slab, with a search for lower electronic states, 2 runs (64 to 66 atoms): 36 to 75 s each on 16 vCPUs (AMD EPYC, Intel Xeon).", "rev-vdW-DF2 force constants of an adsorbate by finite differences in the DFT code (66 atoms): 869 s on 16 vCPUs (Intel Xeon)."]}